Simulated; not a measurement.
{"formula": "C4H5N3O5", "space_group": "P-1", "property": "spin–orbit splittings at the band edges", "method": {"name": "r²SCAN with spin–orbit coupling", "program": "dft", "known_error": "In our tests on 11 semiconductors with no atom heavier than tellurium, r²SCAN's split-off energies were typically 5% under the measured ones (in Carrier and Wei, arXiv:cond-mat/0403409), while its gaps are usually too narrow, and its spin splittings have had only one test against measurement (Sakano et al., arXiv:1205.3005)."}, "notes": ["The bands, and so the gap, were made self-consistent with spin–orbit coupling, with no atom moved.", "The crystal has an inversion, which with time reversal keeps every level twofold, so no band's spins are split.", "Coordinates of k are in the reciprocal axes of the conventional cell.", "The remaining notes are on the crystal's structure and ground state.", "In a crystal of molecules, the gap in r²SCAN+rVV10 was typically 35 to 45% narrower than by G₀W₀ in our tests."], "values": {"r²SCAN_gap_without_the_coupling_eV": 2.78, "r²SCAN_gap_with_the_coupling_eV": 2.78, "valence_top_at": "Γ", "conduction_bottom_at": "zone-boundary point k = (0.5, −0.5, 0.5)", "valence_spin_splitting_meV": 0, "valence_spin_splitting_coefficient_α_eV_Å": 0, "conduction_spin_splitting_meV": 0, "conduction_spin_splitting_coefficient_α_eV_Å": 0}, "structure": {"cell": {"a": 6.172, "b": 6.803, "c": 8.018, "alpha": 100, "beta": 89.7, "gamma": 109.78}, "sites": [["C", "2i", 0.0677, 0.1611, 0.3557], ["C", "2i", 0.1566, 0.0649, 0.8384], ["C", "2i", 0.2534, 0.9081, 0.7951], ["C", "2i", 0.2541, 0.2687, 0.4893], ["H", "2i", 0.1288, 0.627, 0.6146], ["H", "2i", 0.1961, 0.7909, 0.2722], ["H", "2i", 0.2482, 0.5895, 0.1827], ["H", "2i", 0.406, 0.8879, 0.8423], ["H", "2i", 0.5251, 0.2355, 0.5888], ["O", "2i", 0.1284, 0.3684, 0.9914], ["O", "2i", 0.2645, 0.4329, 0.5849], ["O", "2i", 0.2669, 0.6864, 0.2906], ["O", "2i", 0.3952, 0.1637, 0.4941], ["O", "2i", 0.429, 0.2846, 0.0402], ["N", "2i", 0.0416, 0.9784, 0.2545], ["N", "2i", 0.1075, 0.7665, 0.6722], ["N", "2i", 0.244, 0.2511, 0.9639]], "relaxed_in": "r²SCAN+rVV10", "starting_structure": "a measured one from the Crystallography Open Database"}, "ground_state": {"method": "r²SCAN+rVV10", "program": "dft", "energy_above_hull_meV_per_atom": 313, "magnetic_order": "none"}, "notes_on_the_results": {"notes": ["Without the coupling, neither edge is a threefold level that lies clear of the other bands, so no split-off energy is given.", "The remaining notes are on the crystal's structure and ground state.", "Its volume ends 7% smaller than in the measured structure from which it began. The calculation leaves out thermal and zero-point expansion.", "Another structure of this formula, a measured one (COD 2207159) in space group Cmc2_1, made of separate C₄H₃O₄N₃ and H₂O groups whose atoms are bonded differently, lies 106 meV per atom below the crystal."]}, "run_times": {"this_property": ["r²SCAN single point, 2 runs (34 atoms): 6 s (36 k-points) and 18 s (120 k-points) on 16 vCPUs (Intel Xeon).", "r²SCAN single point with band energies, 2 runs (34 atoms, 36 k-points): 9 s (bands at 37 k-points) and 17 s (bands at 125 k-points) on 16 vCPUs (Intel Xeon).", "r²SCAN+SOC single point with band energies (34 atoms, 36 k-points, with a search for the band edges over many further k-points): 17 s on 16 vCPUs (Intel Xeon).", "Together these used 18 vCPU-minutes."]}}